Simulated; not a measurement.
{"material": "amorphous La₂Si₂O₇", "defect": "P in place of La", "method": "These results are calculated by density functional theory, in the hybrid HSE06 unless a key names another functional. The film is modelled by 6 periodic cells, with no surface, which were chosen from 8 for a low energy, a wide gap and few dangling bonds. First the learned potential PET-MAD-S 1.6 quenched them from the melt at about 70 K/ps, with springs to keep hot anions from pairing. r²SCAN then aged each by keeping whichever of over 100 local disturbances lowered it, and r²SCAN+rVV10 relaxed it to zero stress. Plain r²SCAN then relaxed its atoms once more. Each site is a random La atom of a cell. The film only relaxes about the defect, and isn't melted or annealed with it, so an impurity that was there during growth may be bonded otherwise. Our plane-wave PAW DFT code relaxed each charge at fixed volume and spin, first in r²SCAN (500 eV) from distorted starts and from the neighbouring charges' structures, and then in HSE06 (450 eV) from the best of those, at Γ. Spin–orbit coupling and zero-point motion are left out. Charged cells have Kumagai and Oba's correction, and vertical levels that of Gake et al., both in our own code, with the film's dielectric constants from perturbation theory in r²SCAN, at Γ in one to three of its cells.", "known_error": "In our tests, mostly on vacancies, H and main-group guests in oxides and nitrides, a site's thermodynamic level in HSE06 moved by 0.05 eV in VASP at the same structures (root mean square), by 0.2 in a cell four times as large, and by 0.2 with 60% more starts, which moved a mean of six sites by 0.1. Most hardly moved, and a few by 1 eV or more. Those starts moved HSE06's vertical levels by 0.4 eV, and formation energies in both HSE06 and r²SCAN by 0.2, apart from two sites in Si₃N₄. Where we compared them, HSE06's gaps of such cells lay from about 1.5 eV under measured ones (SiO₂ and AlN) to about 1 over (Nb₂O₅), so whether a level near an edge is in a real film's gap isn't settled.", "check_against_measurements": "In HSE06, eleven vertical levels in amorphous oxides were 0.9 eV from measured absorption, photoemission and detrapping energies (root mean square), which misses our bar of 0.6, though an absorption also has the attraction that these leave out. The error in a change was 1.2 eV, against 2.1 for predicting none. HSE06's thermodynamic levels in two silicate glasses failed against redox potentials in melts: under 80% of pairs were in order, and changes were worse than predicting none. A melt compensates each charge and these cells don't, and the errors follow the defect's charge, by about 1 eV for each unit.", "definitions": "A level is the Fermi level at which two relaxed charges are equal in energy, whatever barrier lies between them. A vertical level keeps the atoms of its first charge, and has no attraction between electron and hole. Each method's edges are its own highest filled and lowest empty levels of the same cell with nothing added. They can be tail states, and they and the film's own traps can lie on the miscoordinated atoms that a fast quench leaves. U is the level at which a charge gains an electron less that at which it loses one. It is given only at sites where every carrier is on or beside the defect, and the spin on the P changes in both steps with no bond between anions made or broken, so its mean needn't be the difference of the mean levels. A carrier counts as spread if under about half of it lies in a sphere of 15 atoms' volume. So small a cell can't hold a shallow, hydrogen-like state. A state with no unpaired electron is spin-restricted. Each method has its own state of each charge, which is the lowest that it found, except that one with a spread carrier has to be 0.7 eV lower to count, and one with a carrier trapped elsewhere 0.5 eV. Charges that weren't tried can be lower, as the film itself can trap further carriers. A bond is any contact within 0.45 Å of the covalent radii's sum that no third atom bridges at over 80°. Formation energies have the Fermi level at the method's own valence edge, and exchange atoms with black P and double hcp La. They leave out what the glass itself gained, where undoing the defect shows a gain. If the P held all the change, its formal valence would be the charge plus 3. An atom's spin or share is that in its Voronoi cell.", "charges_tried": ["+2", "+1", "0", "−1"], "site": "3 of 6", "place_angstrom": [9.57, 10.45, 2.65], "bonds_of_the_La_that_was_there_in_r2scan": "O at 2.29, O at 2.47, O at 2.47, O at 2.50, O at 2.51, O at 2.57, O at 2.87, O at 3.07 Å", "the_host_cells_atoms_by_number_of_bonds_in_r2scan": {"La": {"6": 5, "7": 5, "8": 8, "9": 2}, "O": {"2": 6, "3": 41, "4": 23}, "Si": {"4": 20}}, "structure_before_relaxing_made_from_the_r2scan_host": {"lattice_angstrom": [[11.81, 0.289, 0.08], [0.31, 12.136, 0.123], [0.08, 0.119, 11.095]], "positions_angstrom": {"La1": [2.9, 0.61, 9.01], "La2": [9.07, 11.28, 7.89], "La3": [2.31, 6.81, 6.13], "La4": [4.66, 9.2, 4.37], "La5": [11.25, 7.56, 8.66], "La6": [0.6, 5.82, 1.47], "La7": [6.81, 10.69, 10.8], "La8": [7.9, 5.48, 3.85], "La9": [0.97, 10.53, 6.26], "La10": [8.56, 6.99, 11.6], "La11": [9.14, 1.71, 4.58], "La12": [5.06, 5.18, 8.79], "La13": [9.19, 1.2, 11.03], "La14": [0.87, 11.96, 1.95], "La15": [0.75, 3.51, 7.18], "La16": [2.43, 9.13, 9.3], "La17": [5.68, 0.38, 2.59], "La18": [8.43, 3.97, 7.58], "La19": [3.41, 3.12, 1.04], "O20": [3.61, 7.03, 4.22], "O21": [7.1, 0.71, 9.63], "O22": [8.94, 7.86, 9.38], "O23": [3.94, 8.6, 0.26], "O24": [1.64, 11.87, 4.22], "O25": [6.65, 7.6, 4.76], "O26": [5.0, 1.09, 6.69], "O27": [6.82, 0.6, 4.6], "O28": [8.92, 9.14, 4.76], "O29": [3.34, 6.92, 8.65], "O30": [2.51, 10.79, 0.04], "O31": [4.67, 9.29, 6.69], "O32": [6.91, 8.97, 8.21], "O33": [2.03, 9.01, 4.79], "O34": [6.86, 9.89, 3.4], "O35": [3.17, 5.23, 2.19], "O36": [11.98, 10.16, 3.12], "O37": [2.94, 4.69, 10.07], "O38": [4.77, 1.83, 10.42], "O39": [10.56, 5.8, 10.9], "O40": [9.24, 3.58, 9.91], "O41": [4.37, 11.6, 4.32], "O42": [10.91, 11.25, 0.69], "O43": [5.34, 5.19, 3.84], "O44": [10.7, 5.78, 3.21], "O45": [1.29, 7.5, 2.7], "O46": [10.44, 9.49, 6.88], "O47": [10.03, 0.85, 8.82], "O48": [5.5, 2.84, 2.14], "O49": [9.65, 4.89, 5.37], "O50": [5.05, 7.22, 2.17], "O51": [1.03, 3.55, 1.19], "O52": [6.73, 11.1, 6.85], "O53": [10.39, 2.67, 6.82], "O54": [5.1, 10.7, 8.98], "O55": [7.32, 4.92, 1.54], "O56": [7.09, 2.51, 0.25], "O57": [8.72, 7.52, 6.82], "O58": [2.34, 10.97, 8.01], "O59": [1.3, 5.56, 8.09], "O60": [6.45, 3.23, 8.85], "O61": [10.83, 12.27, 6.54], "O62": [1.3, 6.91, 10.31], "O63": [0.58, 4.98, 5.29], "O64": [9.18, 10.7, 10.1], "O65": [11.88, 3.7, 9.9], "O66": [11.14, 1.9, 0.81], "O67": [4.91, 10.83, 1.3], "O68": [2.7, 1.45, 5.34], "O69": [0.65, 1.19, 7.76], "O70": [4.4, 5.44, 6.44], "O71": [7.17, 6.17, 8.38], "O72": [11.66, 9.65, 9.78], "O73": [9.96, 8.83, 0.77], "O74": [7.87, 11.76, 1.43], "O75": [10.86, 7.32, 5.41], "O76": [6.65, 8.42, 11.42], "O77": [1.23, 8.38, 7.42], "O78": [2.95, 1.18, 2.58], "O79": [3.14, 2.72, 7.54], "O80": [4.57, 3.16, 5.2], "O81": [2.78, 9.71, 2.43], "O82": [7.78, 1.22, 6.79], "O83": [5.24, 6.3, 10.8], "O84": [10.06, 0.36, 3.17], "O85": [8.05, 2.83, 2.81], "O86": [6.83, 4.41, 5.77], "O87": [8.32, 7.65, 2.77], "O88": [1.84, 1.67, 10.84], "O89": [10.46, 5.19, 8.32], "Si90": [5.71, 10.0, 7.66], "Si91": [2.77, 0.45, 4.03], "Si92": [7.58, 8.55, 3.9], "Si93": [3.86, 2.16, 6.22], "Si94": [6.98, 3.34, 1.68], "Si95": [10.54, 10.11, 10.84], "Si96": [2.23, 5.96, 9.38], "Si97": [3.55, 10.04, 1.01], "Si98": [6.31, 2.08, 9.98], "Si99": [10.89, 1.29, 7.54], "Si100": [7.85, 7.6, 8.21], "Si101": [5.18, 7.51, 0.56], "Si102": [0.5, 2.51, 0.08], "Si103": [10.47, 4.58, 9.84], "Si104": [1.49, 8.96, 3.25], "Si105": [4.2, 6.11, 3.05], "Si106": [10.94, 5.74, 4.8], "Si107": [9.76, 8.39, 5.94], "Si108": [5.27, 4.61, 5.38], "Si109": [6.45, 0.54, 6.17], "P110": [9.57, 10.45, 2.65]}}, "gap_in_hse06_ev": 5.94, "gap_in_r2scan_ev": 4.68, "levels": [{"charges": "+2/+1", "above_valence_edge_in_hse06_ev": 5.04, "below_conduction_edge_in_hse06_ev": 0.9, "above_valence_edge_in_r2scan_ev": 4.11}, {"charges": "+1/0", "above_valence_edge_in_hse06_ev": 2.45, "below_conduction_edge_in_hse06_ev": 3.48, "above_valence_edge_in_r2scan_ev": 1.67}, {"charges": "0/−1", "above_valence_edge_in_hse06_ev": 4.61, "below_conduction_edge_in_hse06_ev": 1.33, "above_valence_edge_in_r2scan_ev": 3.65}, {"charges": "+2/0", "above_valence_edge_in_hse06_ev": 3.75, "below_conduction_edge_in_hse06_ev": 2.19, "above_valence_edge_in_r2scan_ev": 2.89}], "vertical_levels": [{"from_charge": "+1", "to_charge": "+2", "above_valence_edge_in_hse06_ev": 0.14, "below_conduction_edge_in_hse06_ev": 5.8}, {"from_charge": "+1", "to_charge": "0", "above_valence_edge_in_hse06_ev": 4.43, "below_conduction_edge_in_hse06_ev": 1.51}, {"from_charge": "0", "to_charge": "+1", "above_valence_edge_in_hse06_ev": 0.45, "below_conduction_edge_in_hse06_ev": 5.49}, {"from_charge": "−1", "to_charge": "0", "above_valence_edge_in_hse06_ev": 2.09, "below_conduction_edge_in_hse06_ev": 3.85}], "u_by_charge_in_hse06_ev": {"+1": -2.58, "0": 2.16}, "states_in_hse06": [{"charge": "+2", "unpaired_electrons": 0, "lowest_of_the_charges_tried_at_fermi_levels": "below 3.75 eV", "formation_energy_in_r2scan_ev": -0.39, "correction_included_in_hse06_ev": 0.05, "bonds_of_the_added_P": "O at 1.50, O at 1.52, O at 1.54, O at 1.59 Å", "unpaired_electrons_tried_in_either_method": [0], "starts": {"HSE06": 2, "r²SCAN": 13}, "largest_force_ev_per_angstrom": 0.035, "relaxed_positions_of_atoms_that_moved_over_0.15_angstrom": {"La6": [0.33, 6.0, 1.45], "La8": [8.17, 5.27, 3.74], "La10": [8.4, 6.92, 11.39], "La11": [8.91, 1.48, 4.68], "La13": [9.26, 1.47, 10.75], "La14": [1.02, 11.84, 1.85], "La17": [5.4, 0.61, 2.62], "La19": [3.32, 3.28, 1.05], "O20": [3.75, 7.09, 4.31], "O22": [8.93, 7.72, 9.1], "O23": [4.09, 8.67, 0.21], "O24": [1.54, 11.98, 4.17], "O25": [6.83, 9.44, 3.88], "O27": [6.63, 0.55, 4.57], "O28": [9.39, 9.02, 4.5], "O34": [8.81, 9.82, 2.21], "O35": [3.33, 5.2, 2.32], "O36": [12.23, 10.17, 2.77], "O37": [3.05, 4.8, 10.15], "O41": [4.25, 11.7, 4.35], "O42": [10.44, 11.11, 0.92], "O43": [5.53, 5.33, 3.9], "O44": [10.69, 5.85, 3.38], "O45": [1.43, 7.43, 2.69], "O46": [10.34, 9.41, 6.96], "O47": [9.99, 0.75, 8.71], "O51": [0.92, 3.69, 1.13], "O53": [10.23, 2.57, 6.7], "O55": [7.48, 4.81, 1.48], "O57": [8.4, 7.67, 6.47], "O61": [10.75, 12.18, 6.42], "O64": [9.05, 10.46, 10.14], "O65": [11.77, 3.55, 9.91], "O68": [2.63, 1.6, 5.31], "O69": [0.56, 1.16, 7.61], "O70": [4.6, 5.46, 6.48], "O71": [7.17, 6.11, 8.13], "O72": [11.68, 9.94, 9.84], "O73": [10.24, 8.31, 0.38], "O74": [8.13, 12.02, 1.43], "O75": [10.92, 7.22, 5.75], "O76": [6.76, 8.63, 11.59], "O81": [3.0, 9.62, 2.49], "O82": [7.7, 1.05, 6.72], "O83": [5.65, 6.48, 10.77], "O84": [9.6, -0.16, 3.08], "O86": [6.97, 4.28, 5.66], "O87": [8.19, 7.37, 2.75], "Si91": [2.66, 0.56, 4.05], "Si92": [8.21, 8.84, 3.39], "Si95": [10.43, 9.9, 10.85], "Si99": [10.81, 1.22, 7.39], "Si100": [7.79, 7.57, 7.99], "Si101": [5.32, 7.62, 0.61], "Si106": [11.01, 5.74, 4.96], "Si109": [6.31, 0.44, 6.15], "P110": [9.31, 11.25, 2.03]}}, {"charge": "+1", "unpaired_electrons": 1, "carriers": "on or beside the defect", "formation_energy_in_r2scan_ev": 3.73, "correction_included_in_hse06_ev": -0.11, "bonds_of_the_added_P": "O at 1.52, O at 1.55, O at 1.57 Å", "atoms_with_most_spin": [{"atom": "P110", "spin": 0.55}, {"atom": "O42", "spin": 0.12, "from_the_added_atom_angstrom": 2.6, "bonds": "Si at 1.64, La at 2.37, La at 2.56 Å"}, {"atom": "O34", "spin": 0.12, "from_the_added_atom_angstrom": 1.6, "bonds": "P at 1.57, Si at 1.67 Å"}], "other_minima": [{"uncorrected_energy_over_this_in_hse06_ev": -0.41, "unpaired_electrons": 1, "carriers": "some trapped elsewhere in the film"}], "unpaired_electrons_tried_in_either_method": [1], "starts": {"HSE06": 2, "r²SCAN": 21}, "largest_force_ev_per_angstrom": 0.032, "relaxed_positions_of_atoms_that_moved_over_0.15_angstrom": {"La1": [2.71, 0.78, 9.04], "La2": [9.18, 11.0, 7.98], "La5": [11.31, 7.72, 8.84], "La6": [0.39, 6.04, 1.43], "La7": [6.59, 10.86, 10.78], "La8": [8.14, 5.34, 3.75], "La10": [8.47, 7.03, 11.37], "La11": [8.86, 1.58, 4.74], "La13": [9.25, 1.33, 10.87], "La14": [0.83, 11.71, 1.78], "La16": [2.85, 9.19, 9.11], "La17": [5.33, 0.71, 2.67], "La19": [3.31, 3.32, 1.05], "O20": [3.74, 7.08, 4.29], "O22": [8.94, 7.81, 9.08], "O24": [1.48, 12.04, 4.09], "O25": [6.71, 8.42, 4.51], "O27": [6.59, 0.58, 4.6], "O28": [9.37, 8.91, 4.45], "O31": [4.5, 9.24, 6.71], "O32": [6.86, 8.75, 7.94], "O34": [7.76, 10.14, 2.92], "O35": [3.3, 5.28, 2.26], "O36": [12.1, 10.13, 2.96], "O37": [3.04, 4.81, 10.11], "O41": [4.18, 11.68, 4.32], "O42": [10.79, 11.26, 0.58], "O43": [5.49, 5.27, 3.88], "O45": [1.28, 7.36, 2.93], "O47": [9.91, 0.79, 8.75], "O48": [5.47, 3.01, 2.09], "O51": [0.93, 3.74, 1.19], "O53": [10.26, 2.57, 6.73], "O54": [5.14, 10.44, 8.97], "O55": [7.48, 4.89, 1.48], "O57": [8.68, 7.45, 6.48], "O62": [1.41, 7.04, 10.3], "O63": [0.7, 4.83, 5.26], "O64": [8.85, 10.58, 10.31], "O66": [11.09, 1.91, 1.0], "O67": [4.9, 10.84, 1.51], "O70": [4.58, 5.4, 6.45], "O71": [7.26, 6.04, 8.14], "O72": [11.15, 10.06, 9.34], "O73": [10.34, 8.47, 0.28], "O74": [7.91, 12.09, 1.53], "O75": [11.1, 7.17, 5.56], "O76": [6.75, 8.67, 11.56], "O78": [3.01, 1.4, 2.68], "O81": [2.85, 9.53, 2.44], "O82": [7.72, 1.06, 6.75], "O83": [5.64, 6.51, 10.73], "O84": [9.3, -0.2, 3.27], "O86": [6.96, 4.23, 5.66], "O87": [8.29, 7.44, 2.61], "O88": [1.76, 1.71, 10.99], "Si90": [5.7, 9.84, 7.57], "Si91": [2.61, 0.58, 4.04], "Si92": [8.0, 8.65, 3.62], "Si95": [10.38, 10.1, 10.77], "Si100": [7.9, 7.49, 7.91], "Si101": [5.34, 7.63, 0.59], "Si102": [0.41, 2.55, 0.24], "Si106": [11.06, 5.64, 4.85], "Si107": [9.92, 8.26, 5.8], "Si109": [6.33, 0.44, 6.2], "P110": [8.83, 11.15, 2.35]}}, {"charge": "0", "unpaired_electrons": 0, "carriers": "on or beside the defect", "lowest_of_the_charges_tried_at_fermi_levels": "above 3.75 eV and below 4.61 eV", "formation_energy_in_r2scan_ev": 5.4, "bonds_of_the_added_P": "O at 1.58, O at 1.62, O at 1.76 Å", "unpaired_electrons_tried_in_either_method": [0, 2], "starts": {"HSE06": 3, "r²SCAN": 33}, "largest_force_ev_per_angstrom": 0.034, "relaxed_positions_of_atoms_that_moved_over_0.15_angstrom": {"La5": [11.24, 7.66, 8.89], "La8": [7.83, 5.78, 3.95], "La11": [8.95, 1.55, 4.6], "La13": [9.21, 1.39, 10.91], "La14": [0.95, 11.8, 1.87], "O22": [8.88, 7.65, 9.34], "O25": [6.77, 7.84, 4.61], "O27": [6.68, 0.63, 4.65], "O28": [8.92, 9.37, 4.8], "O30": [2.49, 10.69, 0.16], "O34": [6.75, 10.07, 3.33], "O36": [12.25, 10.14, 2.86], "O38": [4.73, 2.0, 10.36], "O42": [10.56, 11.13, 0.9], "O45": [1.45, 7.42, 2.74], "O49": [9.61, 5.06, 5.39], "O55": [7.42, 4.85, 1.74], "O64": [9.14, 10.52, 10.1], "O71": [7.06, 6.16, 8.17], "O72": [11.74, 9.99, 9.78], "O73": [10.33, 8.41, 0.34], "O74": [8.17, 11.81, 1.46], "O75": [10.81, 7.45, 5.32], "O81": [3.05, 9.58, 2.5], "O84": [9.75, 0.08, 2.95], "O85": [8.06, 2.54, 2.75], "O87": [8.37, 7.8, 2.69], "Si92": [7.74, 8.86, 3.75], "Si104": [1.64, 8.91, 3.22], "P110": [9.39, 11.06, 2.22]}}, {"charge": "−1", "unpaired_electrons": 1, "carriers": "on or beside the defect", "lowest_of_the_charges_tried_at_fermi_levels": "above 4.61 eV", "formation_energy_in_r2scan_ev": 9.05, "correction_included_in_hse06_ev": 0.34, "bonds_of_the_added_P": "O at 1.60, O at 1.63 Å", "atoms_with_most_spin": [{"atom": "P110", "spin": 0.58}, {"atom": "O74", "spin": 0.11, "from_the_added_atom_angstrom": 1.6, "bonds": "P at 1.63, La at 2.58, La at 2.58, La at 2.66 Å"}, {"atom": "O84", "spin": 0.1, "from_the_added_atom_angstrom": 1.6, "bonds": "P at 1.60, La at 2.44, La at 2.61, La at 3.02 Å"}], "unpaired_electrons_tried_in_either_method": [1], "starts": {"HSE06": 1, "r²SCAN": 27}, "largest_force_ev_per_angstrom": 0.038, "relaxed_positions_of_atoms_that_moved_over_0.15_angstrom": {"La1": [2.72, 0.71, 8.99], "La2": [9.17, 11.06, 7.95], "La5": [11.27, 7.72, 8.84], "La7": [6.73, 10.69, 10.94], "La8": [7.84, 5.63, 3.88], "La10": [8.73, 7.09, 11.62], "La11": [8.86, 1.62, 4.66], "La14": [0.72, 11.77, 1.89], "La15": [0.61, 3.57, 7.15], "La16": [2.86, 9.16, 9.08], "La17": [5.46, 0.45, 2.77], "O21": [6.96, 0.71, 9.84], "O22": [8.9, 7.69, 9.28], "O24": [1.51, 11.99, 4.2], "O25": [6.68, 7.7, 4.6], "O26": [4.91, 1.1, 6.93], "O27": [6.52, 0.79, 4.77], "O31": [4.62, 9.21, 6.81], "O32": [7.0, 8.89, 8.07], "O34": [6.67, 9.94, 3.3], "O38": [4.73, 2.13, 10.41], "O41": [4.21, 11.56, 4.39], "O42": [10.98, 11.26, 0.47], "O44": [10.79, 5.74, 3.08], "O53": [10.26, 2.63, 6.74], "O54": [5.17, 10.48, 9.07], "O57": [8.75, 7.41, 6.7], "O62": [1.42, 7.1, 10.25], "O64": [8.96, 10.63, 10.32], "O67": [4.8, 10.99, 1.27], "O71": [7.1, 6.09, 8.21], "O72": [11.18, 10.07, 9.22], "O73": [10.47, 8.52, 0.2], "O74": [7.96, 11.99, 1.66], "O75": [10.81, 7.35, 5.18], "O78": [3.05, 1.28, 2.72], "O82": [7.75, 1.09, 6.88], "O84": [9.83, 0.45, 2.75], "Si92": [7.63, 8.72, 3.76], "Si100": [7.87, 7.49, 8.08], "Si109": [6.34, 0.53, 6.34], "P110": [9.0, 11.46, 2.8]}}]}